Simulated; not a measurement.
{"formula": "Cs2KAlSb2", "space_group": "Ibam", "property": "Mössbauer parameters", "of": {"nucleus": "121Sb"}, "method": {"name": "r²SCAN+rVV10", "program": "dft", "known_error": "In our tests its isomer shifts missed 16 measured ones by 0.5 mm/s on average, and its quadrupole couplings missed 83 measured ones of various elements, three of them Sb's, by 10% in the median."}, "notes": ["The parameters are for atoms at rest. Velocities are for the γ ray of 37.13 keV. The coupling is eQVzz, for the ground level's tabulated quadrupole moment Q of −543 mb (Stone, IAEA, INDC(NDS)-0833, 2021).", "The isomer shift is against InSb, from the density at the nucleus by a straight line that is fitted to the measured shifts of 16 sites. In our tests that line put InSb itself at +0.47 mm/s, and not at zero. How well it ranks similar crystals hasn't been tested.", "Spin–orbit coupling is left out, which can move the gradients at and beside Sb. In our tests it moved some heavy elements' by next to nothing, and Bi's in Bi₂Se₃ by over half.", "The remaining notes are on the crystal's structure and ground state.", "The gap in r²SCAN+rVV10 is typically 20 to 30% too narrow, by our tests."], "structure": {"cell": {"a": 7.977, "b": 16.499, "c": 7.288}, "sites": [["Cs", "8j", 0.2525, 0.3278, 0], ["K", "4a", 0, 0, 0.25], ["Al", "4b", 0.5, 0, 0.25], ["Sb", "8j", 0.1839, 0.589, 0]], "relaxed_in": "r²SCAN+rVV10", "starting_structure": "a calculated one from the Open Quantum Materials Database"}, "values": {"sites": {"Sb": {"isomer_shift_mm_per_s": 0.9, "quadrupole_coupling_mm_per_s": 7.98, "Vzz_1e21_V_per_m2": -18.2, "asymmetry": 0.26, "Vzz_axis": "at 89° to its shortest bond (to Al)"}}}, "ground_state": {"method": "r²SCAN+rVV10", "program": "dft", "energy_above_hull_meV_per_atom": 0, "magnetic_order": "none"}, "notes_on_the_results": {"notes": ["By Löwdin's projections, Sb's valence shell holds 1.56 s and 3.98 p electrons, of which the p orbital along the axis of Vzz holds 1.51 electrons, and the two across it 1.24 each on average. These counts move charge from anions to cations, so they compare only between sites with like neighbours, and to about 0.03 electron. In our tests such counts followed large changes of a gradient, but not always those of about 10%. In a few test crystals an s electron was worth about −19 mm/s of shift, and a p electron +1."]}, "run_times": {"this_property": ["r²SCAN+rVV10 single point with electric field gradients (12 atoms, 75 k-points): 26 s on 4 vCPUs (AMD EPYC).", "r²SCAN+rVV10 single point (12 atoms, 75 k-points): 33 s on 4 vCPUs (AMD EPYC).", "Together these used 3.9 vCPU-minutes."]}}